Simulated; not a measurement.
{"formula": "CaCrSi4O10", "space_group": "P4/ncc", "property": "lattice thermal conductivity", "of": {"temperature_K": 600}, "method": {"name": "the phonons' Boltzmann equation with three-phonon, four-phonon and isotope scattering but none by spins, and wave-like tunnelling between branches, on forces from r²SCAN+U", "program": "The DFT code, phono3py 4.13 and FourPhonon 1.3, with our own scripts for the force constants", "known_error": "In our tests near 300 K, some in PBEsol, crystals that were too anharmonic for this method or had imaginary modes came out at 0.3 to 4 times the measured value."}, "notes": ["The forces are those of the antiferromagnetic state that was calculated, at 0 K. Heat that the spins carry is left out, and so is their scattering of phonons. That scattering would lower the lattice's part, above all where the spins are disordered. In our test at 300 K, MnF₂, MnO and MnTe, and NiO and Fe₂O₃ with a U, came out at 0.7 to 1.4 times their measured conductivities, but Cr₂O₃ at 3.4 times.", "An element's sites are numbered in the order in which the structure lists them.", "Wavevectors q are in the reciprocal axes of the conventional cell.", "The remaining notes are on the crystal's structure and ground state.", "In our tests on oxides, the gap in r²SCAN with a U missed measured ones by 0.5 eV on average, and was about as often too wide as too narrow.", "r²SCAN+U can choose the wrong magnetic order, or give one to a crystal that really has none."], "caution": "Some of these results are doubtful; see the notes after them.", "values": {"conductivity_W_per_m_K": null}, "structure": {"origin_choice": 2, "cell": {"a": 7.389, "c": 15.155}, "sites": [["Ca", "4b", 0.75, 0.25, 0], ["Cr", "4c", 0.25, 0.25, 0.0795], ["Si", "16g", 0.0022, 0.0781, 0.3526], ["O", "8f", 0.5428, 0.4572, 0.25], ["O", "16g", 0.0004, 0.1457, 0.0815], ["O", "16g", 0.0004, 0.2043, 0.8729]], "relaxed_in": "r²SCAN+U (U = 1 eV on Cr)", "starting_structure": "a measured one from the Crystallography Open Database"}, "ground_state": {"method": "r²SCAN+U", "program": "dft", "energy_above_hull_meV_per_atom": 24, "magnetic_order": "antiferromagnetic", "kind_of_order_is_decided_in_this_method": false}, "notes_on_the_results": {"notes": ["The conductivity isn't settled, since the calculation gives its phonons a mean width of 10.3% of their frequencies, which is too wide for the method, whose limit is 8%. That width may be the method's error, since the crystal has stiff bonds, with phonons up to 1280 cm⁻¹, and where such bonds swing, as in a molecular ion, this method can overstate four-phonon scattering. Without four-phonon scattering, whose calculated rates are unsure once they are so high, the mean width would be 4.5%. The fitted force constants give no imaginary phonon.", "The solution itself came to 1.58 W/(m K), as a mean over directions. That and the figures below may be far off, and count as no values. In our tests, crystals that were too anharmonic mostly came out at 0.4 to 0.9 times their measured conductivities, but CuI at 4 times. The force constants were fitted to the forces in 22 randomly displaced supercells, with Born charges found by perturbation theory with PBEsol+U, on the crystal as relaxed in that, with a U of 2.8 eV on Cr.", "By direction, the solution came to 1.84 W/(m K) in the plane of a and b, and 1.06 along c.", "The heat capacity is 2.75 MJ/(m³ K). In displacements as large as classical thermal motion's, the cubic forces are 20% of the harmonic ones. The strongest bonds set that figure, which says little of a loosely held atom. Over all the modes, most of which carry little heat, the phonons' widths are on average 10.3% of their frequencies, and would be 4.5% without four-phonon scattering. Four-phonon collisions make 36% of the scattering of those that carry the heat.", "Half of the heat is carried by phonons below 152 cm⁻¹, and nine tenths below 659, in a spectrum that reaches 1280 and whose widest gap runs from 797 to 981. Half is carried by free paths of over 0.83 nm, in modes that hold 4.5% of the heat capacity. Half is carried by phonons that are faster than 2.4 km/s, and half by those that live longer than 0.36 ps. These medians follow whichever modes still carry the heat, so more scattering can raise them.", "By frequency, in steps of 100 cm⁻¹ from zero, the shares of the heat are 41, 19, 13, 8, 3, 3, 5 and 3%, with 5% above 800. By branch, counted from the lowest at each wavevector, the first 6 carry 5, 14, 1, 1, 6 and 0%, and the other 186 together 72%.", "These are the 8 modes with the largest shares of the heat on this mesh of 75 wavevectors, each with its number of equivalent wavevectors, its frequency, speed and lifetime, and their joint share: branch 2 at q = (1/5, 0, 0), ×4, 43 cm⁻¹, 4.5 km/s, 4.8 ps, 10.1%; branch 11 at q = (1/5, 0, 0), ×4, 79 cm⁻¹, 6.4 km/s, 1.2 ps, 5.3%; branch 5 at q = (0, 0, 1/3), ×2, 48 cm⁻¹, 6.1 km/s, 3.2 ps, 5.1%; branch 2 at q = (1/5, 0, 1/3), ×8, 45 cm⁻¹, 3.5 km/s, 0.92 ps, 1.9%; branch 1 at q = (1/5, 0, 0), ×4, 28 cm⁻¹, 3.1 km/s, 1.8 ps, 1.8%; branch 11 at q = (1/5, 0, 1/3), ×8, 82 cm⁻¹, 3.6 km/s, 0.77 ps, 1.7%; branch 1 at q = (1/5, 0, 1/3), ×8, 45 cm⁻¹, 3.3 km/s, 0.72 ps, 1.4%; branch 1 at q = (0, 0, 1/3), ×2, 18 cm⁻¹, 2.4 km/s, 4.2 ps, 1.0%. The modes nearest Γ also stand for the longer waves that the mesh misses, so their shares, and those of the lowest frequencies, depend on the mesh. The four-phonon rates are sampled at random, so the lifetime and share of a mode that is scattered mostly that way can be far off.", "It would be 32% higher without four-phonon scattering, 1% higher with one isotope of each element, and the same by relaxation times. Tunnelling between modes gives 68% of it, or 1.1 W/(m K), which is left out of the shares of the heat above. Our own correction for the longest sound waves, which phono3py's mesh samples poorly, gives 4% of the conductivity. In grains of 100 nm, whose walls scatter every phonon, it is 1.56 W/(m K), or 99% as much. Of the heat in those grains, tunnelling aside, half is carried below 156 cm⁻¹ and nine tenths below 662, and the lowest three branches carry 18%. With the bulk crystal's tunnelling, the conductivity within such a grain is 1.82 W/(m K) along a, 1.82 along b and 1.04 along c. Tunnelling isn't calculated again for the mean values without four-phonon scattering, with one isotope of each element and in grains, but is held at 1.1 W/(m K).", "By the fitted force constants, the lowest optical mode at Γ is 44 cm⁻¹, moving the atoms mostly perpendicular to c, with 49% of its kinetic energy on O (19% on O3 and 17% on O2), 33% on Si and 12% on Cr; and the lowest mode of the waves that double the cell, at Z, is 27 cm⁻¹, moving the atoms mostly perpendicular to c, with 47% of its kinetic energy on O (18% on O3 and 16% on O2), 31% on Si and 13% on Cr. Under 40 cm⁻¹ the fit can be off by tens of cm⁻¹, and can hide a weak instability.", "At 600 K its phonons are strongly damped. Heat then also shifts their frequencies, which is left out, and can change the value by a third or more. The widths and the four-phonon share may be too high, and the conductivity too low, since the crystal has stiff bonds, with phonons up to 1280 cm⁻¹, and where such bonds swing, as in a molecular ion, this method can overstate four-phonon scattering.", "A separate calculation of its harmonic spectrum, by frozen waves, found no imaginary mode at its own wavevectors.", "The remaining notes are on the crystal's structure and ground state.", "The lowest calculated mixture of competing phases rests on the fitted energy of Cr, with which that metal's compounds are usually off by 0.1 eV for each of its atoms, and seldom by over 0.3. Alloys and other metal-rich compounds of Cr are left out in r²SCAN+U, and one of them might lower the mixture.", "The magnetic order is undecided, since the lowest states are too close to rank with confidence.", "The gap depends on the order: in r²SCAN+U and on the same k-points, another state, with a net moment of 2.0 μB per formula unit, has a gap that is 0.14 eV narrower."]}, "run_times": {"this_property": ["Drawing of randomly displaced supercells: 4 s on 4 vCPUs (Intel Xeon).", "r²SCAN+U single point, 26 runs (spin-polarised): from 51 s (192 atoms, 2 k-points) to 5.2 min (320 atoms, 3 k-points) on 16 vCPUs (AMD EPYC), summing to 50 min.", "PBEsol+U single point, 3 runs (64 atoms, spin-polarised): from 27 s (18 k-points) to 66 s (75 k-points) on 16 vCPUs (AMD EPYC), summing to 2.1 min.", "PBEsol+U search for the lowest filling of the orbitals (64 atoms, 4 k-points, spin-polarised, light settings): 32 s on 4 vCPUs (AMD EPYC).", "PBEsol+U relaxation (64 atoms, 18 k-points, spin-polarised, 6 steps): 46 s on 16 vCPUs (AMD EPYC).", "PBEsol+U single point with band energies, 2 runs (64 atoms, 75 k-points, spin-polarised): 77 s (bands at 15 k-points) and 81 s (bands at 3 k-points) on 16 vCPUs (AMD EPYC).", "PBEsol+U DFPT permittivity and Born charges with their ground state (64 atoms, 18 k-points, 32-point k-mesh for the field's response in a reduced basis, spin-polarised): 11 min on 16 vCPUs (AMD EPYC).", "phono3py and FourPhonon, phonon Boltzmann transport with three-phonon scattering and randomly sampled four-phonon processes, after a fit of force constants to given forces (64 atoms, 75 three-phonon q-points): 11 min on 16 vCPUs (AMD EPYC).", "Together these used 21 vCPU-hours."]}}